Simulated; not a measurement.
{"step": "CH2CCCHCHCHCO* → CH2CCCHCHCH* + CO*", "face": "Rh(211)", "about": "Part of a network of reactions for the thermal atomic layer deposition of Rh on itself. The slab was cut from the crystal at rev-vdW-DF2's lattice (a = 3.811 Å), and is 8.4 Å thick, with its lowest 50% of atoms held. It has (111) terraces three atoms wide, between (100) steps. In rev-vdW-DF2's tests of this slab with Cl, CO and an adatom, a finer k-mesh than the energies' moved an energy of adsorption by up to 0.02 eV (1.3%), a wider cell (where the site was the same) by 0.006 eV (0.4%), and more held layers by 0.03 eV (1.7%), where the percentages are of those energies' mean size. The clean slab has no moment in rev-vdW-DF2, but r²SCAN+rVV10 has a magnetic state that is 2 meV an atom lower, which isn't used.", "method": "Plane-wave PAW DFT in our DFT code. rev-vdW-DF2 made the structures and vibrations, from starts that learned potentials proposed, and r²SCAN+rVV10, optB88-vdW and RPBE are single points on those structures. optB88-vdW is close kin to rev-vdW-DF2, so their agreement shows little, and RPBE has no dispersion, so it binds large fragments too weakly. A star marks what is adsorbed. Each fragment is alone in its cell on a clean face, where a film that grows is crowded and rough. Energies are electronic, with no zero-point energy unless they say so. The slab is Rh72, with its lowest 36 atoms held, in a cell of 1.07 nm² by 25 Å, with a dipole correction. Its k-mesh is 2×2 shifted for structures and 3×3 for energies, which are extrapolated from a Gaussian smearing of 0.2 eV. Each energy had a search for lower electronic states. rev-vdW-DF2's also tested for a magnet, and the other methods have spin only where it found one. Wavenumbers are with the slab held still, so by the reduced mass the stretch of a bond to one of its atoms is too low, by up to about half where that atom is much the lighter. Reactants and products are each at their lowest found, and apart, from runs that aren't among those timed here. Atoms count as bonded within 1.22 times the sum of their covalent radii plus 0.1 Å, and hollows of different stacking aren't told apart.", "search": "The learned potential PET-MAD began 18 scans and 40 guesses with the bonds half made, and refined the lowest, which it also tried at 24 other places. Another learned potential climbed from 32 copies of the lowest tops. DFT tried 3 of the lowest paths, and a lower one may exist. Moves between sites and conformers are taken to be faster than the step. One calculator jumped between all these structures, which is the likely cause of any warning on its trajectory's energy.", "known_errors": ["Against 15 barriers of small molecules on Ru, Rh, Ir and NiAl, derived from measurements (three are those of functionals that match molecular beams, one of them RPBE), the mean absolute error was 0.41 eV (46% of the mean size) in rev-vdW-DF2, 0.50 (55%) in r²SCAN+rVV10, 0.35 (39%) in optB88-vdW and 0.16 (18%) in RPBE. On average rev-vdW-DF2 put the 7 from the gas 0.56 eV (77%) too low, the 5 splittings on the surface 0.29 eV (31%) too low and the 3 recombinations 0.28 eV (22%) too high. In rev-vdW-DF2, 29 differences between them of over 0.2 eV (0.87 on average) were 58% off, and 86% had the right sign. So rev-vdW-DF2 missed our pass mark (0.2 eV and 25%, with differences under 50% off and 85% right in sign). RPBE met it. Trends between faces are barely tested. No measured case had a halogen, a precursor or a large ligand, or was on Mo or a silicide.", "A random 162 steps were searched again on PET-MAD alone, about three times as hard and from another seed. In rev-vdW-DF2 its top was over 0.1 eV lower (about 14% of a typical barrier) in 24, and that much higher in 11. Only 10 of the lower ones were converged saddles that lead to the products, and those were at most 0.5 eV lower.", "As a test of the program alone, VASP made r²SCAN+rVV10 single points on the same structures for 1099 steps of smaller fragments without spin. Its barriers differed from our DFT code's by a mean 0.004 eV (0.6% of their mean size), and by at most 0.03."], "outcome": "The top is a saddle that was converged on DFT's forces, with a negative curvature along its mode. DFT relaxations from its two sides gave the structures before and after it. Those could stop at 0.05 eV/Å, so either may be a shelf and no true minimum.", "top_above_the_reactants_eV": {"rev-vdW-DF2": 0.5, "r²SCAN+rVV10": 0.51, "optB88-vdW": 0.53, "RPBE": 0.61, "range": "0.11 eV, 20% of their mean size (0.03 eV without RPBE)"}, "reaction_energy_eV": {"rev-vdW-DF2": -0.74, "r²SCAN+rVV10": -0.84, "optB88-vdW": -0.71, "RPBE": -0.75, "range": "0.13 eV, 17% of their mean size (0.13 eV without RPBE)", "signs": "agree"}, "rates": {"about": "By transition-state theory, at kT/h over the highest in free energy of the top and the two sides, with no tunnelling, diffusion or count of equivalent paths. Where two fragments meet, a constant is per site, and is to be multiplied by both coverages. The adsorbate's atoms vibrate harmonically on a rigid slab, with imaginary modes and those under 50 cm⁻¹ raised to that, which understates the entropy of what is loosely bound.", "°C": [200, 300, 400], "forward": {"rev-vdW-DF2_zero_point_change_to_the_top_eV": -0.06, "rev-vdW-DF2_prefactor_over_the_top_at_300_°C_per_s": "1.6e+13", "log10_rate_constant_per_s": {"rev-vdW-DF2": [8.4, 9.3, 10.0], "r²SCAN+rVV10": [8.3, 9.2, 9.9], "optB88-vdW": [8.1, 9.1, 9.7], "RPBE": [7.3, 8.4, 9.2], "range": [1.1, 0.9, 0.8], "range_without_RPBE": [0.3, 0.2, 0.3]}}, "backward": {"rev-vdW-DF2_zero_point_change_to_the_top_eV": 0.02, "rev-vdW-DF2_prefactor_over_the_top_at_300_°C_per_s": "2.5e+12", "log10_rate_constant_per_s": {"rev-vdW-DF2": [-1.0, 1.3, 3.0], "r²SCAN+rVV10": [-2.2, 0.4, 2.2], "optB88-vdW": [-1.0, 1.3, 3.0], "RPBE": [-2.3, 0.3, 2.1], "range": [1.3, 1.0, 0.9], "range_without_RPBE": [1.2, 0.9, 0.8]}}}, "in_rev-vdW-DF2": {"apart": {"CH2CCCHCHCHCO*": "C to 1 Rh (×4); C to 2 Rh (×2); C to 3 Rh; O to 1 Rh", "CH2CCCHCHCH*": "C to 2 Rh (×3); C to 1 Rh (×3)", "CO*": "C to 2 Rh"}, "along_the_path": {"before": {"eV_against_the_top_on_the_structures_mesh": -0.16, "parting_C10–C12_Å": 1.52, "bonded": "C to 1 Rh (×4); C to 2 Rh (×2); C to 3 Rh"}, "top": {"eV_against_the_top_on_the_structures_mesh": 0.0, "parting_C10–C12_Å": 1.72, "bonded": "C to 1 Rh (×3); C to 2 Rh (×4)"}, "after": {"eV_against_the_top_on_the_structures_mesh": -1.09, "parting_C10–C12_Å": 3.09, "bonded": "C to 1 Rh (×3); C to 2 Rh (×4)"}}, "at_the_top": {"bonds_to_the_slab_Å": {"C1–Rh(s)": [2.17], "C4–Rh(s)": [2.03, 2.16], "C5–Rh(s)": [2.05, 2.13], "C6–Rh(s)": [2.38], "C8–Rh(s)": [2.15], "C10–Rh(s)": [2.15, 2.31], "C12–Rh(s)": [2.0, 2.11]}, "own_bonds_Å": {"C1–C4": 1.42, "C4–C5": 1.44, "C5–C6": 1.46, "C6–C8": 1.43, "C8–C10": 1.49, "C10–C12": 1.72, "C12–O13": 1.21}, "bader_charge_e": -0.76, "bader_charges_e": {"C1": -0.1, "C4": -0.2, "C5": -0.18, "C6": -0.07, "C8": -0.04, "C10": -0.18, "C12": 0.78, "O13": -1.06}, "work_function_eV": {"clean": 5.15, "with_it": 5.02}, "d_band_centre_of_the_bonded_atoms_when_clean_eV": -1.75, "largest_move_of_a_slab_atom_Å": 0.22, "wavenumbers_cm-1": "286i 141 148 153 197 246 275 301 310 321 341 389 420 450 482 565 623 661 676 772 847 870 884 944 968 1020 1098 1157 1160 1307 1339 1371 1414 1643 2958 2987 3015 3030 3077", "structure_Å": "C1 0.00 0.00 1.63; H2 0.16 -0.54 2.57; H3 -0.57 0.93 1.69; C4 0.93 -0.18 0.57; C5 2.15 -0.93 0.50; C6 3.39 -0.58 1.17; H7 3.39 0.26 1.87; C8 4.50 -1.48 1.25; H9 5.25 -1.26 2.02; C10 4.42 -2.92 0.87; H11 5.21 -3.48 1.39; C12 2.89 -3.41 1.49; O13 2.68 -3.44 2.68; Rh(s) -0.88 -1.26 0.10; Rh(s) 0.56 0.49 -1.31; Rh(s) 2.65 -1.22 -1.47; Rh(s) 1.36 -2.88 0.14; Rh(s) 5.05 -0.39 -0.52; Rh(s) 4.74 -2.94 -1.25; Rh(s) 3.28 -4.76 0.07"}}, "run_times": ["a search for a fragment's poses with the learned potential PET-MAD (85 atoms): 661 s on 16 vCPUs (Intel Xeon).", "a search for a step's saddles with the learned potential PET-MAD (85 atoms): 1,163 s on 16 vCPUs (AMD EPYC).", "rev-vdW-DF2 search for a saddle and its ends in our DFT code, with the learned potential PET-MAD choosing the steps, 2 runs (85 atoms): 441 to 692 s each on 16 vCPUs (AMD EPYC).", "rev-vdW-DF2 relaxation of a slab in our DFT code (72 atoms): 34 s on 16 vCPUs (AMD EPYC).", "rev-vdW-DF2 single point on a slab in our DFT code, with a search for lower electronic states, 3 runs (72 to 85 atoms): 25 to 1,075 s each on 16 vCPUs (AMD EPYC, Intel Xeon).", "r²SCAN+rVV10 single point on a slab in our DFT code, with a search for lower electronic states, 2 runs (72 to 85 atoms): 122 to 196 s each on 16 vCPUs (AMD EPYC).", "optB88-vdW single point on a slab in our DFT code, with a search for lower electronic states, 2 runs (72 to 85 atoms): 38 to 101 s each on 16 vCPUs (AMD EPYC).", "RPBE single point on a slab in our DFT code, with a search for lower electronic states, 2 runs (72 to 85 atoms): 29 to 107 s each on 16 vCPUs (AMD EPYC, Intel Xeon).", "searches for saddles and their ends with a learned potential, and not DFT (85 atoms): 39 s on one shared H100.", "rev-vdW-DF2 force constants of an adsorbate by finite differences in our DFT code, 3 runs (85 atoms): 405 to 521 s each on 16 vCPUs (AMD EPYC)."]}